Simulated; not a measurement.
{"formula": "TlTaSi3O9", "space_group": "P-6c2", "property": "refractive index and optical absorption", "method": {"name": "r²SCAN by independent particles, moved to HSE06's gap, without excitons, local fields, phonons or spin–orbit coupling", "program": "dft", "known_error": "In our tests on 54 crystals with direct gaps over 1.2 eV, it missed the refractive index measured below the gap by 3% on average, while Abbe numbers were about a quarter too high, and absorption near the edge was often only half the measured."}, "notes": ["If p, d or f levels of Tl form a band edge, spin–orbit coupling mixes them, which can brighten a weak or forbidden transition, though not one that parity forbids, and can shrink the spread between polarisations.", "The onsets share the error of HSE06's gap. In our tests on 35 oxides of early transition metals to which it gave over 4 eV, HSE06's gap was always wider than the measured one, mostly an edge of absorption, by 1.0 eV on average.", "Coordinates of k are in the reciprocal axes of the conventional cell.", "The remaining notes are on the crystal's structure and ground state.", "In a wide-gap oxide of Ti, V, Nb, Ta, Mo or W, the gap in r²SCAN is typically 0 to 15% below the measured edge of absorption, by our tests.", "With spin–orbit coupling a gap in r²SCAN is usually too narrow, so it needn't be nearer the real one than the gap without."], "caution": "Some of these results are doubtful; see the notes after them.", "values": {"refractive_index_at_long_wavelengths": 1.77, "electronic_permittivity": 3.12, "refractive_index_at_589_nm": 1.8, "refractive_index_at_589_nm_by_polarisation": {"across c": 1.79, "along c": 1.8}, "birefringence_at_long_wavelengths": 0.003, "birefringence_at_589_nm": 0.004, "abbe_number": 38, "onset_of_direct_absorption_at_1_per_μm_eV": 5.81, "onset_above_band_gap_eV": 0.11, "onset_of_direct_absorption_at_10_per_μm_eV": 5.9, "direct_absorption_at_589_nm_per_μm": 0, "efficiency_of_an_ideal_solar_cell_0.5_μm_thick_by_direct_absorption_percent": 0.0}, "structure": {"cell": {"a": 6.847, "c": 9.831}, "sites": [["Tl", "2a", 0, 0, 0], ["Ta", "2c", "1/3", "2/3", 0], ["Si", "6k", 0.4564, 0.0533, 0.25], ["O", "6k", 0.4202, 0.2718, 0.25], ["O", "12l", 0.0943, 0.4347, 0.1154]], "relaxed_in": "r²SCAN", "starting_structure": "a guess, made by putting other elements into another crystal's structure, and relaxing or resizing it with learned potentials"}, "ground_state": {"method": "r²SCAN", "program": "dft", "energy_above_hull_meV_per_atom": 0, "magnetic_order": "none"}, "notes_on_the_results": {"notes": ["Every transition is moved up by 0.92 eV, which makes the least direct gap 5.72 eV, as in HSE06. The band gap in HSE06 is 5.69 eV, and without phonons nothing is absorbed between the two.", "The transition across r²SCAN's least direct gap, at a point near k = (0.46, 0.08, 0), is weak: its Kane energy 2|p|²/m is 0.02 eV, as a mean over polarisations (0.00 across c and 0.06 along c). The first transition at that point whose mean Kane energy is 1 eV or more lies 0.51 eV higher.", "Some polarisation reaches 1 per μm at 5.78 eV, and at 5.87 eV all of them do, a spread of 0.09 eV. By axis, it is first reached at 5.87 eV across c and 5.78 eV along c.", "Up to 13 eV, the mean ε₂, smoothed by 0.1 eV, has peaks of 4.1 at 6.3 eV, 3.9 at 7.5 eV and 4.6 at 8.3 eV.", "Spin–orbit coupling, which is left out, narrows the least direct gap by 0.16 eV, and may move the onsets by as much."]}, "run_times": {"this_property": ["HSE06 single point with band energies (28 atoms, 18 k-points, bands at 3 k-points): 22 s on 16 vCPUs (AMD EPYC).", "r²SCAN single point with independent-particle optics (28 atoms, 48 k-points, 187 bands, k·p interpolation between the k-points): 2.2 min on 4 vCPUs (Intel Xeon).", "r²SCAN single point with independent-particle optics (28 atoms, 48 k-points, 1 k-point for the optics, 64 empty bands): 52 s on 4 vCPUs (Intel Xeon).", "Together these used 18 vCPU-minutes."]}}